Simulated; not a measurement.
{"formula": "Na2HfTe2S", "space_group": "C2/m", "property": "orbital make-up of the electronic states", "method": {"name": "r²SCAN+rVV10, with Löwdin's projections of the states", "program": "our DFT code", "known_error": "In our tests on 61 crystals, our DFT code and VASP agreed within 0.05 eV on a centre and 1 point on a share nine times in ten, but another choice of orbitals often changes a share by 10 to 60% of itself, and typically moves a centre by 0.1 eV, or by 0.3 for an early metal's d and 0.7 for a metal's p."}, "notes": ["Our DFT code projects the states on free atoms' orbitals, made orthogonal by Löwdin's method, and our own script averages over energy, so counts and shares are approximate.", "A shell's centre is the mean energy of the middle 80% of its filled states, over all its element's atoms, and its marks are the means around their 10% and 90% points. Its count includes its share of the bonds, so a formally empty shell has one too.", "Energies are from the valence-band top, and states are counted down to −17 eV. A shell may have gaps between its marks, so its centre is a mean and needn't be a level. Weight in a distant band can pull a mark far out, and the centre too.", "The shares of the highest filled and the lowest empty state are means over any states that are degenerate with them. Those within 0.3 eV can differ, since a flatter band nearby can outweigh that state.", "The rest of the states lies in shells that aren't named, such as most elements' outer s, or in no orbital, as between the atoms. Most metals' empty p shells aren't projected on, so their neighbours' counts and shares take in part of that weight.", "These states are calculated without spin–orbit coupling, which would split Hf 5d and Te 5p.", "The remaining notes are on the crystal's structure and ground state.", "Without spin–orbit coupling, a narrow gap in r²SCAN+rVV10 of a compound of Sb, Te, Hg or Tl can be too wide as well as too narrow.", "With spin–orbit coupling a gap in r²SCAN+rVV10 is usually too narrow, so it needn't be nearer the real one than the gap without."], "values": {"filled_shells": {"Hf 5d": {"electrons_per_atom": 2.6, "centre_eV": null, "lower_mark_eV": null, "upper_mark_eV": -1.3}, "Te 5s": {"electrons_per_atom": 1.8, "centre_eV": -10.52, "lower_mark_eV": -11.0, "upper_mark_eV": -9.1}, "Te 5p": {"electrons_per_atom": 4.8, "centre_eV": -1.99, "lower_mark_eV": -3.7, "upper_mark_eV": -0.7}, "S 3p": {"electrons_per_atom": 4.8, "centre_eV": -3.32, "lower_mark_eV": -4.5, "upper_mark_eV": -1.6}}, "shares_within_0.3_eV_of_the_valence_band_top_percent": {"Te 5p": 86, "S 3p": 6, "Hf 5d": 6, "the rest": 2}, "shares_within_0.3_eV_of_the_conduction_band_bottom_percent": {"Hf 5d": 71, "Te 5p": 5, "S 3p": 5, "Te 5s": 1, "the rest": 17}, "shares_of_the_highest_filled_state_percent": {"Te 5p": 89, "S 3p": 6, "Hf 5d": 5, "the rest": 1}, "shares_of_the_lowest_empty_state_percent": {"Hf 5d": 73, "S 3p": 5, "Te 5p": 2, "Te 5s": 2, "the rest": 19}}, "structure": {"cell": {"a": 7.274, "b": 12.303, "c": 7.445, "beta": 108.63}, "sites": [["Na", "2a", 0, 0, 0], ["Na", "2d", 0, 0.5, 0.5], ["Na", "4g", 0, 0.3571, 0], ["Hf", "4h", 0, 0.1494, 0.5], ["Te", "8j", 0.2449, 0.1814, 0.2664], ["S", "4i", 0.1971, 0, 0.7061]], "relaxed_in": "r²SCAN+rVV10", "starting_structure": "a calculated one from the Open Quantum Materials Database"}, "ground_state": {"method": "r²SCAN+rVV10", "program": "our DFT code", "energy_above_hull_meV_per_atom": 27, "magnetic_order": "none"}, "notes_on_the_results": {"notes": ["Part of Hf 5d lies far down, among the s bands, which pull its lower mark down to −9.5 eV, and can pull its centre too, which comes out at −3.42 eV, so neither is given as a value."]}, "run_times": {"this_property": ["Our DFT code, r²SCAN+rVV10 single point with density of states (12 atoms, 4×4×4 k-mesh, 648-point k-mesh for the density of states): 56 s on 16 vCPUs (Intel Xeon)."]}}